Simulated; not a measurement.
{"material": "TiN(001) on Ta₂C(01−11) (anti-CdI₂ structure)", "family": "metal films on conducting carbides and nitrides", "design": {"metal": "TiN(001)", "substrate": "Ta2C(01-11)"}, "interface": "TiN(001) on Ta₂C(01−11) (anti-CdI₂ structure)", "metal_structure": "rock salt", "model": "A clean film on a clean face, at 0 K. It is strained to a common cell with at least six of its atoms to a layer, and never to a smaller one or a multiple of that, even where the two lattices match, so it usually meets the face at many different sites. The work of adhesion is the work to part them, or twice the metal's surface energy if that is less. The contact angle follows from it by the Young–Dupré equation.", "method": "r²SCAN+rVV10 with PAW at 450 eV, in the DFT code. The learned potential PET-MAD searched for the face's reconstruction and the film's placing, and DFT relaxed the lowest that it found, with the ceramic's lower half held and the film's outer layers rigid. There is no dipole correction. Each material's crystal and surface energy, and an insulator's band edges, were calculated once beforehand, and aren't among this design's timed runs.", "check_against_measurements": {"summary": "The work of adhesion was compared with published wetting, mostly read at second hand (Samsonov 1980, Xiao 1996, Nicholas 1998, Frage 2002, and others). Nearly all is of liquid drops, whose works were divided by 0.78, the median ratio of the liquids' measured tensions to the calculated surface energies. Only six pairs on these crystals were scored, too few for a verdict. Changes between Ag, Cu, Co and Ni on TiN were 0.89 J/m² off, against 1.68 for predicting none. The one change of substrate was 2.7 J/m² off, against a single doubtful angle for Co on ZrN, so the least change is supported only for a change of metal. On TiN and TiC, Ag, Cu, Co and Sn came out 0.5 to 1.2 J/m² too high. Pairs that reacted in the laboratory or were disputed were left out, though some are allowed here, such as Co on TiC. The angle was not scored, and the height is unchecked. Those six are all on the rock salt structure. Two that were found later, Cu on Mo₂C and Ag on Ti₂SnC, were missed by 0.1 and 0.2 J/m². The second was calculated to wet fully, so its value is just twice silver's surface energy. The other structures are unchecked, as are films of Sb, Bi and compounds.", "properties": {"work of adhesion": {"bar": "missed, with an error in a change of 1.30 J/m² where at most 0.45 was allowed, on 4 independent changes where 8 were needed", "least_change_taken_as_resolved": "1.5 J/m²"}}}, "warnings": ["The film is perfectly ordered, and none of its elements is let gather at a face. Its contact angle is only formal."], "work_of_adhesion_J_per_m2": 2.9, "work_to_part_J_per_m2": 2.9, "work_to_part_before_sides_relax_J_per_m2": 3.68, "work_to_part_by_PET_MAD_J_per_m2": 2.17, "given_back_as_sides_relax_J_per_m2": {"film": 0.51, "ceramic": 0.28}, "contact_angle_degrees": 51, "metal_surface_energy_J_per_m2": 1.78, "ceramic_surface_energy_mean_of_both_faces_J_per_m2": 3.0, "first_layer_above_highest_ceramic_atom_angstrom": 2.11, "first_layer_to_nearest_ceramic_atom": {"N–Ta": {"least_angstrom": 2.2, "mean_angstrom": 2.42, "film_atoms": 6, "film_atoms_near_the_least": 4, "near_means_within_angstrom": 0.35}, "N–C": {"least_angstrom": 2.81, "mean_angstrom": 3.04, "film_atoms": 6, "film_atoms_near_the_least": 4, "near_means_within_angstrom": 0.35}, "Ti–Ta": {"least_angstrom": 2.67, "mean_angstrom": 2.83, "film_atoms": 6, "film_atoms_near_the_least": 6, "near_means_within_angstrom": 0.35}, "Ti–C": {"least_angstrom": 2.2, "mean_angstrom": 2.86, "film_atoms": 6, "film_atoms_near_the_least": 2, "near_means_within_angstrom": 0.35}}, "in_the_top_angstrom_of_a_cell_of_the_bare_face": "1 C and 2 Ta", "area_angstrom2": 52.3, "film_principal_strains": [0.016, -0.039], "angle_as_laid_between_film_shortest_in_plane_bond_and_face_shortest_repeat_degrees": 27.3, "k_mesh": [5, 3, 1], "crystals": ["Ta₂C is indexed in P-3m1, with a = 3.103 Å, c = 4.933 Å, as DFT relaxed it. It started from the Crystallography Open Database's entry 8101059, which PET-MAD relaxed first."], "structure_relaxed_by_PET_MAD": {"cell_angstrom": [[1.551, 5.617, 0.0], [-9.308, 0.0, 0.0], [0.0, 0.0, 26.954]], "elements": ["Ta", "Ta", "Ta", "C", "C", "C", "Ta", "Ta", "Ta", "Ta", "Ta", "Ta", "C", "C", "C", "Ta", "Ta", "Ta", "Ta", "Ta", "Ta", "C", "C", "C", "Ta", "Ta", "Ta", "Ta", "Ta", "Ta", "C", "C", "C", "Ta", "Ta", "Ta", "Ti", "Ti", "Ti", "Ti", "Ti", "Ti", "N", "N", "N", "N", "N", "N", "Ti", "Ti", "Ti", "Ti", "Ti", "Ti", "N", "N", "N", "N", "N", "N", "Ti", "Ti", "Ti", "Ti", "Ti", "Ti", "N", "N", "N", "N", "N", "N", "Ti", "Ti", "Ti", "Ti", "Ti", "Ti", "N", "N", "N", "N", "N", "N"], "positions_angstrom": [[-4.654, 1.054, 5.564], [-1.551, 1.054, 5.564], [-7.757, 1.054, 5.564], [-6.205, 2.546, 5.5], [-3.103, 2.546, 5.5], [0.0, 2.546, 5.5], [-4.654, 4.025, 5.847], [-1.551, 4.025, 5.847], [-7.757, 4.025, 5.847], [-6.206, 2.325, 7.819], [-3.103, 2.325, 7.819], [-0.0, 2.325, 7.819], [-4.654, 3.856, 7.987], [-1.551, 3.856, 7.987], [-7.757, 3.856, 7.987], [-6.206, 5.385, 8.174], [-3.103, 5.385, 8.174], [0.0, 5.385, 8.174], [-4.66, 3.614, 10.178], [-1.574, 3.596, 10.165], [-7.732, 3.62, 10.155], [-6.201, 5.163, 10.372], [-3.11, 5.121, 10.385], [0.004, 5.14, 10.348], [-6.192, 1.055, 10.532], [-3.116, 1.032, 10.541], [0.006, 1.078, 10.544], [-6.256, 5.038, 12.573], [-3.223, 4.856, 12.629], [-0.008, 4.893, 12.438], [-6.201, 0.875, 12.746], [-3.075, 0.697, 12.73], [0.052, 0.917, 12.742], [-4.539, 2.231, 12.879], [-1.502, 2.257, 12.921], [-7.634, 2.446, 12.857], [-1.748, 5.775, 14.911], [-4.676, 6.537, 14.957], [-7.517, 7.413, 15.186], [-1.127, 8.636, 15.216], [-5.476, 3.772, 15.092], [-8.253, 4.606, 15.101], [-3.598, 4.792, 15.032], [-6.474, 5.57, 15.074], [-0.017, 6.681, 15.118], [-2.88, 7.576, 15.055], [-5.742, 8.38, 15.059], [-0.815, 3.782, 14.955], [-0.795, 3.794, 17.214], [-3.63, 4.74, 17.221], [-6.481, 5.628, 17.233], [-0.031, 6.607, 17.229], [-2.873, 7.543, 17.214], [-5.715, 8.452, 17.2], [-1.824, 5.672, 17.153], [-4.673, 6.585, 17.158], [-7.516, 7.519, 17.228], [-1.058, 8.479, 17.245], [-5.451, 3.78, 17.197], [-8.302, 4.712, 17.189], [-1.83, 5.657, 19.341], [-4.674, 6.594, 19.341], [-7.518, 7.53, 19.341], [-1.054, 8.466, 19.341], [-5.45, 3.785, 19.341], [-8.294, 4.721, 19.341], [-3.64, 4.721, 19.341], [-6.484, 5.657, 19.341], [-0.02, 6.594, 19.341], [-2.864, 7.53, 19.341], [-5.708, 8.466, 19.341], [-0.796, 3.785, 19.341], [-0.796, 3.785, 21.454], [-3.64, 4.721, 21.454], [-6.484, 5.657, 21.454], [-0.02, 6.594, 21.454], [-2.864, 7.53, 21.454], [-5.708, 8.466, 21.454], [-1.83, 5.657, 21.454], [-4.674, 6.594, 21.454], [-7.518, 7.53, 21.454], [-1.054, 8.466, 21.454], [-5.45, 3.785, 21.454], [-8.294, 4.721, 21.454]]}, "structure_relaxed_by_DFT": {"cell_angstrom": [[1.551, 5.617, 0.0], [-9.308, 0.0, 0.0], [0.0, 0.0, 26.954]], "elements": ["Ta", "Ta", "Ta", "C", "C", "C", "Ta", "Ta", "Ta", "Ta", "Ta", "Ta", "C", "C", "C", "Ta", "Ta", "Ta", "Ta", "Ta", "Ta", "C", "C", "C", "Ta", "Ta", "Ta", "Ta", "Ta", "Ta", "C", "C", "C", "Ta", "Ta", "Ta", "Ti", "Ti", "Ti", "Ti", "Ti", "Ti", "N", "N", "N", "N", "N", "N", "Ti", "Ti", "Ti", "Ti", "Ti", "Ti", "N", "N", "N", "N", "N", "N", "Ti", "Ti", "Ti", "Ti", "Ti", "Ti", "N", "N", "N", "N", "N", "N", "Ti", "Ti", "Ti", "Ti", "Ti", "Ti", "N", "N", "N", "N", "N", "N"], "positions_angstrom": [[-4.654, 1.054, 5.564], [-1.551, 1.054, 5.564], [-7.757, 1.054, 5.564], [-6.205, 2.546, 5.5], [-3.103, 2.546, 5.5], [0.0, 2.546, 5.5], [-4.654, 4.025, 5.847], [-1.551, 4.025, 5.847], [-7.757, 4.025, 5.847], [-6.206, 2.325, 7.819], [-3.103, 2.325, 7.819], [-0.0, 2.325, 7.819], [-4.654, 3.856, 7.987], [-1.551, 3.856, 7.987], [-7.757, 3.856, 7.987], [-6.206, 5.385, 8.174], [-3.103, 5.385, 8.174], [0.0, 5.385, 8.174], [-4.662, 3.627, 10.166], [-1.57, 3.608, 10.151], [-7.739, 3.634, 10.141], [-6.201, 5.169, 10.35], [-3.107, 5.137, 10.36], [0.008, 5.154, 10.317], [-6.188, 1.07, 10.523], [-3.108, 1.04, 10.536], [0.002, 1.087, 10.52], [-6.246, 5.053, 12.534], [-3.218, 4.879, 12.579], [-0.009, 4.899, 12.416], [-6.202, 0.891, 12.722], [-3.082, 0.71, 12.716], [0.042, 0.911, 12.713], [-4.545, 2.275, 12.844], [-1.495, 2.28, 12.914], [-7.643, 2.476, 12.835], [-1.755, 5.798, 14.871], [-4.671, 6.541, 14.918], [-7.5, 7.381, 15.142], [-1.152, 8.663, 15.164], [-5.506, 3.799, 15.04], [-8.263, 4.633, 15.047], [-3.595, 4.804, 15.007], [-6.478, 5.577, 15.05], [-0.025, 6.708, 15.069], [-2.891, 7.603, 15.026], [-5.758, 8.405, 15.032], [-0.834, 3.787, 14.899], [-0.816, 3.827, 17.134], [-3.645, 4.768, 17.182], [-6.482, 5.63, 17.188], [-0.038, 6.609, 17.148], [-2.88, 7.542, 17.158], [-5.722, 8.447, 17.142], [-1.839, 5.688, 17.135], [-4.687, 6.601, 17.138], [-7.531, 7.535, 17.186], [-1.07, 8.493, 17.199], [-5.455, 3.784, 17.157], [-8.308, 4.713, 17.145], [-1.84, 5.666, 19.294], [-4.684, 6.603, 19.294], [-7.528, 7.539, 19.294], [-1.064, 8.475, 19.294], [-5.46, 3.794, 19.294], [-8.304, 4.73, 19.294], [-3.65, 4.73, 19.294], [-6.494, 5.666, 19.294], [-0.03, 6.603, 19.294], [-2.874, 7.539, 19.294], [-5.718, 8.475, 19.294], [-0.806, 3.794, 19.294], [-0.806, 3.794, 21.407], [-3.65, 4.73, 21.407], [-6.494, 5.666, 21.407], [-0.03, 6.603, 21.407], [-2.874, 7.539, 21.407], [-5.718, 8.475, 21.407], [-1.84, 5.666, 21.407], [-4.684, 6.603, 21.407], [-7.528, 7.539, 21.407], [-1.064, 8.475, 21.407], [-5.46, 3.794, 21.407], [-8.304, 4.73, 21.407]]}, "run_times": ["search of a film's placings with PET-MAD (84 atoms): 44 s on 16 vCPUs (AMD EPYC).", "r²SCAN+rVV10 relaxation of a slab, 5 runs (36 to 84 atoms): 36 to 232 s each on 16 vCPUs (AMD EPYC, Intel Xeon)."]}